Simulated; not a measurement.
{"formula": "Cm2Se2S", "space_group": "Cmcm", "property": "electric field gradients and quadrupole couplings", "method": {"name": "r²SCAN+rVV10", "program": "dft", "known_error": "In our tests on 74 crystals, none a known magnet or with a U, 83 quadrupole couplings lay typically 10% from the measured ones, but small ones can be far off, and in four salts with nearly degenerate d orbitals Fe's Mössbauer splittings were mostly 1.6 to 3 times too large."}, "notes": ["The gradients are for atoms at rest. Vzz is the tensor's principal value of largest size. A coupling is the size of eQVzz/h, for the isotope's tabulated quadrupole moment Q (Stone, IAEA, INDC(NDS)-0833, 2021). A site's number counts its element's sites in the structure's order.", "Spin–orbit coupling is left out, which can move the gradients at and beside Cm. In our tests it moved some heavy elements' by next to nothing, and Bi's in Bi₂Se₃ by over half.", "The gradients are those of the magnetic state, whose order, uneven filling of the orbitals or slight distortion can give a site a gradient or an asymmetry that the structure's symmetry forbids. Where it makes a site's atoms differ, the largest is given. An NQR line leaves out the hyperfine field of that order, which would split it.", "The remaining notes are on the crystal's structure and ground state.", "Nearly all the compounds of Cm from which the hull is built are copies of like elements' compounds, so a missing competing phase is likelier than usual.", "r²SCAN+rVV10 can choose the wrong magnetic order, or give one to a crystal that really has none."], "caution": "Some of these results are doubtful; see the notes after them.", "structure": {"cell": {"a": 4.04, "b": 13.298, "c": 9.614}, "sites": [["Cm", "4a", 0, 0, 0], ["Cm", "4c", 0, 0.2612, 0.25], ["Se", "8f", 0, 0.3515, 0.5662], ["S", "4c", 0, 0.9032, 0.25]], "relaxed_in": "r²SCAN+rVV10", "starting_structure": "a guess, made by putting other elements into another crystal's structure, with its cell estimated from like compounds, by learned potentials and a fit to DFT's volumes"}, "values": {"sites": {"Cm1": {"Vzz_1e21_V_per_m2": null}, "Cm2": {"Vzz_1e21_V_per_m2": null}, "Se": {"Vzz_1e21_V_per_m2": -3.14, "asymmetry": 0.24}, "S": {"Vzz_1e21_V_per_m2": -2.03, "asymmetry": 0.5, "Vzz_axis": "along c", "isotope": "33S", "quadrupole_coupling_size_MHz": 3.41, "highest_NQR_line_MHz": 1.78}}}, "ground_state": {"method": "r²SCAN+rVV10", "program": "dft", "energy_above_hull_meV_per_atom": 14, "magnetic_order": "ferrimagnetic"}, "notes_on_the_results": {"notes": ["In 10²¹ V/m², Vzz comes out as −21.3 (asymmetry 0.18) at Cm1 and −19.6 (asymmetry 0.61) at Cm2. That isn't given as a value, since the f shell may be partly filled, and this calculation can't be relied on for which of its orbitals are filled.", "By Löwdin's projections, S's p orbital along the axis of Vzz holds 1.57 electrons, and the two across it 1.55 each on average. These counts move charge from anions to cations, so they compare only between sites with like neighbours, and to about 0.03 electron. In our tests an imbalance of under 0.2 electron followed the gradient poorly.", "The remaining notes are on the crystal's structure and ground state.", "Its opposed Cm moments are equal, as in an antiferromagnet, and it counts as ferrimagnetic only because no symmetry relates their sites.", "At its size, the gap in r²SCAN+rVV10 is typically 20 to 40% too narrow, by our tests, and can be under half the real one."]}, "run_times": {"this_property": ["r²SCAN+rVV10 single point with electric field gradients (10 atoms, 162 k-points, spin-polarised): 33 s on 16 vCPUs (Intel Xeon).", "r²SCAN+rVV10 single point (10 atoms, 162 k-points, spin-polarised): 36 s on 16 vCPUs (Intel Xeon).", "Together these used 18 vCPU-minutes."]}}